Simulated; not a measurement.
{"material": "amorphous Zn₆₀Ge₂₀W₂₀ oxide", "nominal_atomic_percent": {"Ge": 7.69, "O": 61.54, "W": 7.69, "Zn": 23.08}, "how_its_cells_were_made": "The learned potential PET-MAD-S 1.6 cooled 6 melts of about 104 atoms (starting temperature 2300 to 2600 K) at 51 to 57 K/ps, with its pressure corrected to DFT's, to 45% of their starting temperature, and then to 300 K in a few ps. VASP, in r²SCAN+rVV10 without spin, then relaxed each glass's atoms and volume at 0 K. Springs kept the hot anions from pairing. So fast a quench leaves more disorder than a real glass has, and the composition may really crystallise or unmix.", "cell": "Number 2 of 6. One cell's values scatter about the glass's.", "atoms_in_the_cell": {"Ge": 8, "O": 64, "W": 8, "Zn": 24}, "structure": {"method": "A learned potential's quench, last relaxed in r²SCAN+rVV10 by our DFT code.", "cubic_cell_side_angstrom": 10.922, "positions_angstrom": {"Ge": [[5.93, 9.9, 9.86], [1.16, 10.08, 3.96], [8.51, 5.77, 10.16], [9.75, 8.71, 5.51], [7.54, 7.29, 7.62], [5.9, 1.03, 7.24], [0.16, 9.11, 8.44], [8.81, 10.62, 10.52]], "O": [[5.35, 0.34, 10.78], [3.59, 2.7, 9.6], [5.1, 0.78, 5.69], [7.69, 4.04, 2.44], [9.77, 10.49, 1.05], [1.88, 5.45, 0.09], [9.02, 2.0, 3.69], [6.0, 7.82, 8.35], [1.75, 6.01, 5.64], [2.89, 7.18, 9.04], [9.95, 4.69, 6.71], [1.73, 9.94, 8.38], [5.65, 2.13, 3.14], [7.58, 6.43, 3.6], [10.17, 3.39, 9.16], [10.01, 2.03, 6.77], [5.64, 8.99, 5.11], [4.69, 5.13, 10.08], [3.12, 4.43, 2.14], [1.31, 4.86, 8.34], [0.35, 8.36, 10.09], [3.22, 8.23, 6.6], [7.05, 5.92, 6.69], [3.7, 1.75, 1.46], [2.29, 8.03, 0.81], [7.46, 3.78, 5.28], [8.14, 8.65, 6.71], [7.59, 6.44, 0.63], [0.05, 0.47, 4.18], [9.9, 10.31, 9.13], [2.65, 10.39, 4.85], [7.61, 4.4, 9.63], [1.54, 2.62, 0.41], [8.69, 6.99, 8.91], [5.78, 10.4, 8.15], [7.53, 9.39, 10.35], [1.43, 3.22, 6.15], [9.75, 7.81, 2.1], [6.97, 8.75, 2.14], [9.63, 3.06, 0.94], [0.64, 7.44, 7.71], [8.79, 9.7, 4.35], [0.59, 3.06, 2.81], [10.13, 5.6, 10.75], [4.37, 6.83, 1.9], [4.69, 10.4, 2.35], [9.7, 6.98, 5.39], [4.78, 8.7, 10.51], [3.56, 0.71, 7.8], [4.71, 4.02, 5.09], [6.26, 2.7, 0.5], [2.55, 10.87, 10.55], [3.68, 5.44, 7.31], [10.48, 9.74, 6.8], [2.65, 2.05, 3.77], [1.44, 9.97, 2.25], [7.39, 0.56, 1.82], [5.91, 2.67, 7.88], [7.59, 0.69, 6.57], [8.12, 1.08, 9.72], [1.55, 6.47, 2.87], [0.43, 8.61, 4.54], [1.13, 1.84, 8.54], [9.94, 4.89, 3.65]], "W": [[0.04, 3.54, 7.51], [2.32, 2.85, 2.06], [2.38, 6.75, 7.22], [9.35, 3.48, 2.7], [5.82, 1.3, 1.49], [8.03, 7.35, 2.17], [2.63, 1.26, 9.23], [2.64, 6.42, 1.51]], "Zn": [[2.99, 4.64, 9.4], [8.51, 2.81, 10.22], [4.87, 6.89, 9.63], [2.93, 4.37, 5.68], [0.22, 3.91, 10.83], [2.55, 10.24, 6.71], [4.34, 2.14, 4.63], [4.51, 10.22, 4.27], [0.31, 6.44, 4.34], [2.99, 10.79, 1.5], [0.61, 6.46, 9.66], [6.02, 4.25, 6.62], [2.61, 8.92, 9.96], [6.25, 3.94, 3.75], [5.72, 3.58, 9.74], [9.3, 0.42, 7.62], [5.09, 8.61, 1.63], [5.14, 8.58, 6.83], [0.85, 2.11, 4.69], [8.47, 5.5, 5.3], [7.21, 9.94, 5.41], [0.17, 8.97, 1.06], [9.23, 0.07, 2.92], [8.43, 2.22, 5.6]]}}, "density": {"method": "The volume that VASP's r²SCAN+rVV10 gave after the learned potential's quench.", "known_error": "It was 4% from the measured density (root mean square) in 45 oxide glasses and dense films.", "g_per_cm3": 5.92}, "thermal_conductivity": {"method": "Calculated by the harmonic theory of Allen and Feldman, in r²SCAN+rVV10 without spin, by our plane-wave PAW DFT code. That relaxed the cell's atoms again at its volume, to 0.003 eV/Å, and found its force constants by perturbation theory, at 500 eV and Γ. They were interpolated to 4×4×4 wavevectors, with the long-ranged forces of the Born charges. A mode's diffusivity sums its couplings to the others by the heat flux, and we gave that sum's delta function a Gaussian's standard deviation of 0.95 meV, which is four spacings of the lower half of the modes. The modes have Bose–Einstein statistics, and the structure is frozen at every temperature. Anharmonicity, the long free paths of sound waves, any electrons' heat and a film's interfaces are left out.", "known_error": "It usually reads low, and it failed its check on films. For about 55 bulk oxide glasses at room temperature, it gave a median 0.8 of the measured value, and 0.65 to 1.1 for eight in ten. About a quarter of those were measured as diffusivities, which we multiplied by our own heat capacities. For 19 oxide and nitride films the median was 0.8 too, but that range was 0.5 to 1.6, and it predicted the changes between one laboratory's films no better than assuming none. In–Zn and In–Ga–Zn oxides read 0.45 to 0.75, and no oxide of Hf or Zr could be checked. Other temperatures are nearly unchecked, and the cold values can be much lower still, as Si₃N₄'s was at 100 K.", "at_300_k_w_per_m_k": 0.69, "along_x_y_and_z_at_300_k_w_per_m_k": [0.668, 0.695, 0.707], "by_temperature_w_per_m_k": {"100 K": 0.411, "150 K": 0.526, "200 K": 0.601, "250 K": 0.653, "300 K": 0.69, "400 K": 0.737, "500 K": 0.765, "600 K": 0.781}}, "dielectric_response": {"method": "Perturbation theory in r²SCAN+rVV10 by our DFT code, on a shifted 2×2×2 mesh, with the ions' part from the harmonic modes at Γ. One soft mode can dominate that part in a cell.", "known_error": "These weren't themselves checked against measurements. In 356 oxide cells both constants were a median 2% above those of a method in VASP, whose static constant erred by about 25% against measured oxides. That one was 1.6 to 1.8 times too high for five of nine films with much La or Zr, and only 0.4 to 0.6 of the four highest measured constants, those of Nb₂O₅, SrTa₂O₆, LaLuO₃ and a bismuth borate.", "electronic_dielectric_constant": 3.89, "static_dielectric_constant": 16.2, "mean_born_charges_e": {"Ge": 3.57, "O": -1.98, "W": 5.41, "Zn": 2.28}}, "run_times": ["r²SCAN+rVV10 relaxation, perturbation theory with a field and Allen–Feldman sums in our DFT code (104 atoms): 648 s on 16 vCPUs (AMD EPYC)."]}